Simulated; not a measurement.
{"formula": "CsTl2CeBr6", "space_group": "P2_1/c", "property": "Bader charges", "method": {"name": "r²SCAN+U (U = 1 eV on Ce), with Bader's analysis of the density", "program": "our DFT code", "known_error": "In our tests on over 100 crystals, our DFT code's and VASP's mean charges of an element differed by 0.01 e in the median, and by about 0.3 e at most, in perchlorates, where our DFT code's match a calculation with all the electrons."}, "notes": ["A Bader charge is not an oxidation state: in a salt it's usually smaller, and in an alloy it also counts how the atoms share the space.", "Our own script averages the atoms' charges, and gives any maximum of the density on a bond between two like atoms of a non-metal or metalloid to those atoms.", "The values leave out spin–orbit coupling.", "The remaining notes are on the crystal's structure and ground state.", "In our tests on UO₂, CeO₂ and CeF₃, the gap in r²SCAN+U was about 1 to 3 eV too narrow (against the measured gaps in Chen and Kaltsoyannis, J. Phys. Chem. C 126, 11426, 2022; Lukens et al., Chemical Science, 2023; and Itoh et al., Journal of Luminescence, 2009).", "r²SCAN+U can choose the wrong magnetic order, or give one to a crystal that really has none."], "caution": "The crystal's structure or ground state is in some doubt; see the notes after the results.", "values": {"mean_charges_e": {"Cs": 0.87, "Tl": 0.71, "Ce": 2.0, "Br": -0.71}, "mean_basin_volumes_Å3": {"Cs": 40.6, "Tl": 34.9, "Ce": 21.1, "Br": 43.0}}, "structure": {"cell": {"a": 7.855, "b": 9.174, "c": 13.372, "beta": 121.41}, "sites": [["Cs", "2a", 0, 0, 0], ["Tl", "4e", 0.1999, 0.062, 0.7225], ["Ce", "2d", 0.5, 0, 0.5], ["Br", "4e", 0.1501, 0.1533, 0.4681], ["Br", "4e", 0.2347, 0.7497, 0.8837], ["Br", "4e", 0.4335, 0.1103, 0.2771]], "relaxed_in": "r²SCAN+U (U = 1 eV on Ce)", "starting_structure": "a calculated one from the Alexandria database"}, "ground_state": {"method": "r²SCAN+U", "program": "our DFT code", "energy_above_hull_meV_per_atom": 31, "magnetic_order": "ferromagnetic", "kind_of_order_is_decided_in_this_method": false}, "notes_on_the_results": {"notes": ["The basins leave out 5% of the cell, where the density is under 0.001 electrons per bohr³.", "The remaining notes are on the crystal's structure and ground state.", "The magnetic order is undecided, since the lowest states are too close to rank with confidence. The spins lie 7.9 Å or more apart and hardly couple, so they would be paramagnetic at all but the lowest temperatures."]}, "run_times": {"this_property": ["Our DFT code, r²SCAN+U single point with Bader charges (20 atoms, 54 k-points, spin-polarised): 98 s on 16 vCPUs (Intel Xeon)."]}}